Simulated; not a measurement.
{"formula": "Sn4(PO4)3", "space_group": "P6_3", "property": "Bader charges", "method": {"name": "r²SCAN, with Bader's analysis of the density", "program": "our DFT code", "known_error": "In our tests on over 100 crystals, our DFT code's and VASP's mean charges of an element differed by 0.01 e in the median, and by about 0.3 e at most, in perchlorates, where our DFT code's match a calculation with all the electrons."}, "notes": ["Sites are numbered by element in the order of the structure's list, and are given only where an element's atoms differ by 0.05 e or more.", "A Bader charge is not an oxidation state: in a salt it's usually smaller, and in an alloy it also counts how the atoms share the space.", "Our own script averages the atoms' charges, and gives any maximum of the density on a bond between two like atoms of a non-metal or metalloid to those atoms.", "The values leave out spin–orbit coupling.", "The remaining notes are on the crystal's structure and ground state.", "r²SCAN can choose the wrong magnetic order, or give one to a crystal that really has none."], "caution": "The crystal's structure or ground state is in some doubt; see the notes after the results.", "values": {"mean_charges_e": {"Sn": 1.63, "P": 3.87, "O": -1.51}, "charges_of_unlike_sites_e": {"Sn1": 2.01, "Sn2": 1.5, "O1": -1.54, "O2": -1.52, "O3": -1.52, "O4": -1.47}, "mean_basin_volumes_Å3": {"Sn": 22.5, "P": 2.8, "O": 15.2}}, "structure": {"cell": {"a": 9.679, "c": 6.963}, "sites": [["Sn", "2b", "1/3", "2/3", 0], ["Sn", "6c", 0.0287, 0.2604, 0.3027], ["P", "6c", 0.0248, 0.6067, 0.3522], ["O", "6c", 0.0654, 0.713, 0.5306], ["O", "6c", 0.0978, 0.723, 0.1793], ["O", "6c", 0.098, 0.4989, 0.3565], ["O", "6c", 0.1595, 0.4945, 0.8312]], "relaxed_in": "r²SCAN", "starting_structure": "a calculated one from the Materials Project"}, "ground_state": {"method": "r²SCAN", "program": "our DFT code", "energy_above_hull_meV_per_atom": 95, "magnetic_order": "ferromagnetic", "kind_of_order_is_decided_in_this_method": false}, "notes_on_the_results": {"notes": ["The remaining notes are on the crystal's structure and ground state.", "Started from a learned potential's guess instead, DFT relaxes the crystal into another form, with space group P6_3 and 15.18 Å³ per atom, which is 8 meV per atom lower.", "Another structure of this formula, one from the Materials Project in space group P6_3 too but with its atoms arranged differently, lies 8 meV per atom below the crystal.", "The magnetic order is undecided, since a rougher run with opposed spins, which are slight within the atomic spheres, ended near or below parallel spins and wasn't followed up.", "Where a spin is spread over several atoms, as here, the gap in r²SCAN was typically about half of HSE06's in our tests."]}, "run_times": {"this_property": ["Our DFT code, r²SCAN single point with Bader charges (38 atoms, 96 k-points, spin-polarised): 1.7 min on 16 vCPUs (Intel Xeon)."]}}